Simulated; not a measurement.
{"material": "amorphous Zn₅₁Sn₂₈Ga₂₁ oxide", "nominal_atomic_percent": {"Ga": 8.81, "O": 58.07, "Sn": 11.74, "Zn": 21.38}, "how_its_cells_were_made": "The learned potential PET-MAD-S 1.6 cooled 6 melts of about 99 atoms (starting temperature 3200 to 3900 K) at 71 to 85 K/ps, with its pressure corrected to DFT's, to 45% of their starting temperature, and then to 300 K in a few ps. VASP, in r²SCAN+rVV10 without spin, then relaxed each glass's atoms and volume at 0 K. Springs kept the hot anions from pairing. So fast a quench leaves more disorder than a real glass has, and the composition may really crystallise or unmix.", "cell": "Number 5 of 6. One cell's values scatter about the glass's.", "atoms_in_the_cell": {"Ga": 10, "O": 58, "Sn": 11, "Zn": 21}, "structure": {"method": "A learned potential's quench, last relaxed in r²SCAN+rVV10 by our DFT code.", "cubic_cell_side_angstrom": 10.526, "positions_angstrom": {"Ga": [[1.46, 0.09, 5.01], [1.16, 2.46, 10.12], [9.08, 1.47, 8.29], [10.31, 4.63, 3.92], [0.36, 0.68, 2.26], [5.52, 8.61, 1.34], [4.64, 9.7, 8.92], [3.97, 1.94, 5.84], [9.41, 9.69, 5.3], [2.78, 5.04, 5.61]], "O": [[8.04, 2.44, 9.57], [4.03, 8.08, 7.87], [10.38, 5.74, 2.48], [0.02, 9.99, 3.66], [2.57, 0.93, 6.34], [1.64, 6.12, 6.71], [6.45, 10.27, 1.75], [6.84, 5.88, 10.26], [5.24, 3.57, 9.85], [9.95, 2.94, 7.26], [6.9, 3.39, 4.56], [2.49, 4.61, 1.65], [3.48, 5.67, 9.31], [7.31, 4.01, 7.32], [9.6, 2.82, 3.96], [8.41, 10.45, 9.29], [3.77, 3.34, 4.6], [2.21, 3.67, 7.02], [4.83, 2.66, 7.29], [5.14, 4.9, 2.46], [2.16, 8.96, 5.18], [4.4, 5.26, 6.78], [5.92, 10.06, 7.66], [9.05, 0.56, 1.45], [0.9, 8.44, 8.1], [7.75, 5.0, 2.15], [7.8, 1.38, 6.75], [6.78, 7.55, 2.18], [5.88, 8.69, 9.97], [7.93, 10.35, 4.36], [4.17, 7.32, 0.88], [1.39, 7.18, 10.43], [5.32, 8.78, 5.11], [4.0, 9.42, 2.31], [6.67, 6.26, 5.32], [1.82, 1.21, 3.54], [9.9, 7.86, 5.05], [5.59, 0.86, 9.83], [9.34, 8.23, 1.93], [0.01, 0.28, 6.23], [1.54, 4.32, 4.28], [6.52, 7.06, 7.89], [6.8, 2.56, 1.6], [9.59, 5.68, 10.46], [3.07, 9.8, 9.85], [3.79, 6.45, 4.59], [0.97, 4.21, 9.59], [4.1, 2.14, 2.13], [0.97, 9.96, 0.9], [8.08, 8.99, 6.61], [0.38, 1.21, 8.97], [0.91, 2.35, 1.44], [2.89, 2.29, 9.51], [9.4, 6.15, 7.74], [8.63, 8.04, 9.94], [2.05, 7.56, 2.61], [9.28, 4.98, 5.35], [5.22, 1.0, 4.79]], "Sn": [[5.09, 7.18, 6.32], [2.39, 3.02, 2.93], [7.41, 8.81, 8.51], [7.36, 1.0, 0.33], [0.88, 5.4, 0.72], [8.36, 6.69, 1.1], [3.63, 3.91, 8.45], [2.5, 8.6, 0.95], [8.51, 3.13, 5.82], [6.21, 4.36, 0.85], [6.54, 10.3, 5.77]], "Zn": [[3.52, 6.1, 2.49], [8.14, 3.12, 2.84], [3.51, 8.4, 4.02], [5.35, 3.12, 3.44], [1.12, 1.98, 7.05], [9.69, 9.48, 0.3], [0.34, 4.78, 7.59], [6.46, 6.06, 3.46], [0.26, 7.9, 3.26], [10.24, 7.22, 9.09], [1.39, 10.09, 8.84], [8.56, 6.72, 5.98], [5.06, 6.78, 9.52], [4.89, 0.48, 2.91], [4.28, 1.9, 0.22], [6.42, 2.44, 8.37], [0.99, 7.85, 6.2], [2.42, 7.04, 8.39], [5.94, 4.4, 6.0], [8.11, 9.57, 2.65], [7.77, 5.46, 8.51]]}}, "density": {"method": "The volume that VASP's r²SCAN+rVV10 gave after the learned potential's quench.", "known_error": "It was 4% from the measured density (root mean square) in 45 oxide glasses and dense films.", "g_per_cm3": 6.13}, "thermal_conductivity": {"method": "Calculated by the harmonic theory of Allen and Feldman, in r²SCAN+rVV10 without spin, by our plane-wave PAW DFT code. That relaxed the cell's atoms again at its volume, to 0.003 eV/Å, and found its force constants by perturbation theory, at 500 eV and Γ. They were interpolated to 4×4×4 wavevectors, with the long-ranged forces of the Born charges. A mode's diffusivity sums its couplings to the others by the heat flux, and we gave that sum's delta function a Gaussian's standard deviation of 1 meV, which is four spacings of the lower half of the modes. The modes have Bose–Einstein statistics, and the structure is frozen at every temperature. Anharmonicity, the long free paths of sound waves, any electrons' heat and a film's interfaces are left out.", "known_error": "It usually reads low, and it failed its check on films. For about 55 bulk oxide glasses at room temperature, it gave a median 0.8 of the measured value, and 0.65 to 1.1 for eight in ten. About a quarter of those were measured as diffusivities, which we multiplied by our own heat capacities. For 19 oxide and nitride films the median was 0.8 too, but that range was 0.5 to 1.6, and it predicted the changes between one laboratory's films no better than assuming none. In–Zn and In–Ga–Zn oxides read 0.45 to 0.75, and no oxide of Hf or Zr could be checked. Other temperatures are nearly unchecked, and the cold values can be much lower still, as Si₃N₄'s was at 100 K.", "at_300_k_w_per_m_k": 0.86, "along_x_y_and_z_at_300_k_w_per_m_k": [0.925, 0.795, 0.861], "by_temperature_w_per_m_k": {"100 K": 0.466, "150 K": 0.626, "200 K": 0.735, "250 K": 0.809, "300 K": 0.86, "400 K": 0.922, "500 K": 0.955, "600 K": 0.975}}, "dielectric_response": {"method": "Perturbation theory in r²SCAN+rVV10 by our DFT code, on a shifted 2×2×2 mesh, with the ions' part from the harmonic modes at Γ. One soft mode can dominate that part in a cell.", "known_error": "These weren't themselves checked against measurements. In 356 oxide cells both constants were a median 2% above those of a method in VASP, whose static constant erred by about 25% against measured oxides. That one was 1.6 to 1.8 times too high for five of nine films with much La or Zr, and only 0.4 to 0.6 of the four highest measured constants, those of Nb₂O₅, SrTa₂O₆, LaLuO₃ and a bismuth borate.", "electronic_dielectric_constant": 4.18, "static_dielectric_constant": 15.2, "mean_born_charges_e": {"Ga": 3.04, "O": -2.08, "Sn": 4.01, "Zn": 2.19}}, "run_times": ["r²SCAN+rVV10 relaxation, perturbation theory with a field and Allen–Feldman sums in our DFT code (100 atoms): 557 s on 16 vCPUs (AMD EPYC)."]}